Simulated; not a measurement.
{"formula": "HfRh0.733Co0.267", "space_group": "Pm-3m", "property": "random alloy", "of": {"alloy": "HfRh1-xCox", "x": 0.267}, "method": {"name": "r²SCAN on a special quasirandom cell of 60 atoms, at 0 K and without the entropy of mixing", "program": "The DFT code, and icet 4.0 for the arrangement", "known_error": "We have no test on such alloys, and in our tests on eight alloys of two metals, the mixing energy missed the measured or fitted one by 17 meV per atom on average, and by 48 in Cu–Au."}, "notes": ["The cell's spins were started in the ferromagnetic order that was found for HfCo. No other start was tried, so a lower state may exist, and a real alloy's spins may be disordered. The mixing energy is taken from each end member's own lowest state, which for HfRh has no moments.", "In our tests on metals, r²SCAN made strong magnets' moments 14% too large on average, and gave moments to many that have no magnetic order, which can also shift a mixing energy.", "Spin–orbit coupling is left out, though it is strong on Rh, and can change or remove the moments, and with them the order and any gap.", "The distances are means over each shared site's 8 nearest atoms.", "r²SCAN puts the magnetic metals Cr, Fe and Co too low in energy beside many of their compounds, so one that has been made can seem unstable, most of all where that element is among its competing phases. In our tests, the formation energies of CoSb, Co₂P, Zr₂Co, HfCo₂, FeGe, FeSi and Cr₃Si lay about 0.1 to 0.2 eV per atom above measured ones, but those of Pt's alloys with Cr or Fe (CrPt₃, FePt, FePt₃ and Fe₃Pt) lay about as far below."], "caution": "Some of these results are doubtful; see the notes after them.", "structure": {"cell": {"a": 3.237}, "sites": [["Hf", "1a", 0, 0, 0], [{"Rh": 0.733, "Co": 0.267}, "1b", 0.5, 0.5, 0.5]], "relaxed_in": "r²SCAN", "starting_structure": "one between the relaxed HfRh and HfCo, both begun in the structure of HfRh, which is a measured one from the Crystallography Open Database"}, "values": {"mixing_energy_meV_per_atom": 1.1, "interaction_parameter_eV_per_shared_site": 0.012, "formation_energy_eV_per_atom": -0.751, "net_spin_moment_μB_per_atom": 0.22, "mean_sizes_of_spin_moments_in_atomic_spheres_μB": {"Rh": 0.08, "Co": 1.64}, "density_g_per_cm3": 13.21, "volume_Å3_per_atom": 16.95, "volume_above_vegards_law_percent": 0.5, "mean_nearest_neighbour_distances_Å": {"Hf–Rh": 2.81, "Hf–Co": 2.79}}, "ground_state": {"method": "r²SCAN", "program": "dft", "energy_above_hull_meV_per_atom": 53}, "notes_on_the_results": {"notes": ["By a learned potential, HfRh would distort in this structure and gain 14 meV per atom. Its energy and volume leave that out, while the alloy's cell was free to distort, so the mixing energy may be too low, and the departure from Vegard's law may be the distortion's.", "Among measured and predicted phases the hull is of HfRh (Cmcm) and HfCo (Pm-3m), and lies 52 meV per atom below the end members in this structure, from which the mixing energy is taken.", "The mixing energy takes the end members on the cell's own k-points, and would be 0.9 meV per atom with them on their usual meshes. In our tests on small cells of metals, the k-points left errors of up to 4 meV per atom in the mixing energy.", "The structure is the supercell's average, in HfRh's symmetry, and the atoms lie up to 0.13 Å from its sites. A learned potential took the relaxation's first steps, and DFT finished it.", "The formation energy is relative to hcp Hf, fcc Rh and ferromagnetic fcc Co (lower in r²SCAN than its usual form)."]}, "run_times": {"this_property": ["r²SCAN single point, 9 runs: from 3 s (2 atoms, 1,458 k-points, light settings) to 20 s (4 atoms, 1,024 k-points, spin-polarised, light settings) on 4 vCPUs, summing to 70 s.", "r²SCAN relaxation, 2 runs (2 atoms): 6 s (2,916 k-points, 5 steps) and 16 s (6,912 k-points, 4 steps) on 4 vCPUs.", "r²SCAN single point with band energies (2 atoms, 1,372 k-points, bands at 204 k-points): 4 s on 4 vCPUs (Intel Xeon 6975P-C).", "r²SCAN single point with density of states (2 atoms, 4,000 k-points): 7 s on 4 vCPUs (Intel Xeon Platinum 8259CL).", "r²SCAN+SOC single point with density of states (2 atoms, 4,000 k-points): 14 s on 4 vCPUs (Intel Xeon 6975P-C).", "The learned potential PET-OMat, first guess at the structure, which DFT may not use (2 atoms): 11 s on 4 vCPUs (Intel Xeon).", "r²SCAN single point, 11 runs: from 4 s (2 atoms, 13×13×13 k-mesh, light settings) to 36 s (8 atoms, 676 k-points, spin-polarised) on 4 vCPUs (AMD EPYC), summing to 2.7 min.", "r²SCAN single point, 2 runs (spin-polarised): 25 s (2 atoms, 3,000 k-points) and 14 min (60 atoms, 100 k-points) on 16 vCPUs (AMD EPYC).", "r²SCAN relaxation, 2 runs (2 atoms, spin-polarised): 11 s (2,916 k-points, 5 steps) and 14 s (6,912 k-points, 2 steps) on 4 vCPUs (AMD EPYC).", "r²SCAN relaxation, 3 runs (spin-polarised): from 14 s (8 atoms, 288 k-points, 6 steps) to 17 min (60 atoms, 48 k-points, 6 steps) on 16 vCPUs (AMD EPYC), summing to 18 min.", "r²SCAN single point with band energies (2 atoms, 6,912 k-points, bands at 231 k-points, spin-polarised): 16 s on 4 vCPUs (AMD EPYC).", "The learned potential PET-OMat, relaxations of the shaken end members, with the choice of their supercell (60 atoms): 62 s on 4 vCPUs (AMD EPYC).", "icet and the learned potential PET-OMat, search for a special quasirandom structure, and its relaxation to start DFT from (60 atoms): 2.0 min on 4 vCPUs (AMD EPYC).", "r²SCAN relaxation, unconverged (60 atoms, 48 k-points, spin-polarised, 6 steps): 26 min on 16 vCPUs (AMD EPYC).", "Together these used 16 vCPU-hours.", "Of these, the runs added for a random alloy's supercell (methods run: r²SCAN, a learned potential) used 16 vCPU-hours.", "A calculation may also rest on runs that weren't added for it.", "Its runs, timed or not, include those on its pure end members."]}}